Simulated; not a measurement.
{"step": "OSiO* → SiO* + O*", "face": "IrAl(110)", "about": "Part of a survey of atoms and small clusters of C, B, Si and P, some with N or O, which a precursor or co-reactant might leave in the thermal atomic layer deposition of IrAl on itself. The slab was cut from the crystal at rev-vdW-DF2's lattice (a = 3.006 Å), and is 6.5 Å thick, with its lowest 50% of atoms held and Al and Ir outermost. In rev-vdW-DF2 it had the lowest surface energy, by only 1 to 3%, of 8 endings of 5 low-index faces that aren't polar, each in its smallest cell, at chemical potentials midway between those of the film's equilibria with its two neighbouring solids. In rev-vdW-DF2's tests of this slab with Cl, CO and an adatom, a finer k-mesh than the energies' moved an energy of adsorption by up to 0.04 eV (2.2%), a wider cell (where the site was the same) by 0.02 eV (1.0%), and more held layers by 0.08 eV (4.1%), where the percentages are of those energies' mean size.", "method": "Plane-wave PAW DFT in our DFT code. rev-vdW-DF2 made the structures and vibrations, from starts that learned potentials proposed, and r²SCAN+rVV10, optB88-vdW and RPBE are single points on those structures. optB88-vdW is close kin to rev-vdW-DF2, so their agreement shows little, and RPBE has no dispersion, so it binds large fragments too weakly. A star marks what is adsorbed. Each fragment is alone in its cell on a clean face, where a film that grows is crowded and rough. Energies are electronic, with no zero-point energy unless they say so. The slab is Al32Ir32, with its lowest 32 atoms held, in a cell of 1.02 nm² by 22.5 Å, with a dipole correction. Its k-mesh is 2×2 shifted for structures and 3×3 for energies, which are extrapolated from a Gaussian smearing of 0.2 eV. Each energy had a search for lower electronic states. rev-vdW-DF2's also tested for a magnet, and the other methods have spin only where it found one. Wavenumbers are with the slab held still, so by the reduced mass the stretch of a bond to one of its atoms is too low, by up to about half where that atom is much the lighter. Reactants and products are each at their lowest found, and apart, from runs that aren't among those timed here. Atoms count as bonded within 1.22 times the sum of their covalent radii plus 0.1 Å, and hollows of different stacking aren't told apart.", "search": "The learned potential PET-MAD began 18 scans and 40 guesses with the bonds half made, and refined the lowest, which it also tried at 24 other places. Another learned potential climbed from 32 copies of the lowest tops. DFT tried 3 of the lowest paths, and a lower one may exist. Moves between sites and conformers are taken to be faster than the step. One calculator jumped between all these structures, which is the likely cause of any warning on its trajectory's energy.", "known_errors": ["Against 15 barriers of small molecules on Ru, Rh, Ir and NiAl, derived from measurements (three are those of functionals that match molecular beams, one of them RPBE), the mean absolute error was 0.41 eV (46% of the mean size) in rev-vdW-DF2, 0.50 (55%) in r²SCAN+rVV10, 0.35 (39%) in optB88-vdW and 0.16 (18%) in RPBE. On average rev-vdW-DF2 put the 7 from the gas 0.56 eV (77%) too low, the 5 splittings on the surface 0.29 eV (31%) too low and the 3 recombinations 0.28 eV (22%) too high. In rev-vdW-DF2, 29 differences between them of over 0.2 eV (0.87 on average) were 58% off, and 86% had the right sign. So rev-vdW-DF2 missed our pass mark (0.2 eV and 25%, with differences under 50% off and 85% right in sign). RPBE met it. Trends between faces are barely tested. No measured case had a halogen, a precursor or a large ligand, or was on Mo or a silicide.", "No measured case had B, Si, P, a bare cluster or a C–C scission, and the error in an energy of formation grows with each atom.", "A random 162 steps were searched again on PET-MAD alone, about three times as hard and from another seed. In rev-vdW-DF2 its top was over 0.1 eV lower (about 14% of a typical barrier) in 24, and that much higher in 11. Only 10 of the lower ones were converged saddles that lead to the products, and those were at most 0.5 eV lower.", "As a test of the program alone, VASP made r²SCAN+rVV10 single points on the same structures for 1099 steps of smaller fragments without spin. Its barriers differed from our DFT code's by a mean 0.004 eV (0.6% of their mean size), and by at most 0.03."], "outcome": "The top is a saddle that was converged on DFT's forces, with a negative curvature along its mode. DFT relaxations from its two sides gave the structures before and after it. Those could stop at 0.05 eV/Å, so either may be a shelf and no true minimum.", "top_above_the_reactants_eV": {"rev-vdW-DF2": 1.26, "r²SCAN+rVV10": 1.28, "optB88-vdW": 1.34, "RPBE": 1.59, "range": "0.33 eV, 24% of their mean size (0.08 eV without RPBE)"}, "reaction_energy_eV": {"rev-vdW-DF2": 0.85, "r²SCAN+rVV10": 0.78, "optB88-vdW": 0.98, "RPBE": 0.78, "range": "0.20 eV, 24% of their mean size (0.20 eV without RPBE)", "signs": "agree"}, "rates": {"about": "By transition-state theory, at kT/h over the highest in free energy of the top and the two sides, with no tunnelling, diffusion or count of equivalent paths. Where two fragments meet, a constant is per site, and is to be multiplied by both coverages. The adsorbate's atoms vibrate harmonically on a rigid slab, with imaginary modes and those under 50 cm⁻¹ raised to that, which understates the entropy of what is loosely bound.", "°C": [200, 300, 400], "forward": {"rev-vdW-DF2_zero_point_change_to_the_top_eV": -0.06, "rev-vdW-DF2_prefactor_over_the_top_at_300_°C_per_s": "8.1e+12", "log10_rate_constant_per_s": {"rev-vdW-DF2": [0.0, 2.3, 3.9], "r²SCAN+rVV10": [-0.1, 2.2, 3.8], "optB88-vdW": [-0.8, 1.6, 3.3], "RPBE": [-3.5, -0.6, 1.5], "range": [3.5, 2.9, 2.4], "range_without_RPBE": [0.8, 0.7, 0.6]}}, "backward": {"rev-vdW-DF2_zero_point_change_to_the_top_eV": -0.02, "rev-vdW-DF2_prefactor_over_the_top_at_300_°C_per_s": "1.2e+12", "log10_rate_constant_per_s": {"rev-vdW-DF2": [7.9, 8.6, 9.2], "r²SCAN+rVV10": [7.0, 7.9, 8.5], "optB88-vdW": [8.5, 9.1, 9.6], "RPBE": [3.7, 5.1, 6.2], "range": [4.8, 4.0, 3.4], "range_without_RPBE": [1.5, 1.2, 1.1]}}}, "in_rev-vdW-DF2": {"apart": {"OSiO*": "O to 1 Al (×2); Si to 2 Al and 2 Ir", "O*": "O to 2 Al and 1 Ir", "SiO*": "Si to 2 Al and 2 Ir"}, "along_the_path": {"before": {"eV_against_the_top_on_the_structures_mesh": -0.29, "parting_Si2–O3_Å": 1.79, "bonded": "O to 1 Al and 1 Ir; Si to 1 Al and 1 Ir; O to 2 Al and 1 Ir"}, "top": {"eV_against_the_top_on_the_structures_mesh": 0.0, "parting_Si2–O3_Å": 2.85, "bonded": "O to 1 Al and 1 Ir; Si to 2 Al and 2 Ir; O to 2 Al"}, "after": {"eV_against_the_top_on_the_structures_mesh": -0.36, "parting_Si2–O3_Å": 3.33, "bonded": "O to 1 Al; Si to 2 Al and 2 Ir; O to 2 Al and 1 Ir"}}, "at_the_top": {"bonds_to_the_slab_Å": {"O1–Al(s)": [1.86], "O1–Ir(s)": [2.29], "Si2–Ir(s)": [2.5, 2.51], "Si2–Al(s)": [2.77, 2.92], "O3–Al(s)": [1.79, 1.82]}, "own_bonds_Å": {"O1–Si2": 1.7}, "bader_charge_e": -1.83, "bader_charges_e": {"O1": -1.49, "Si2": 1.1, "O3": -1.44}, "work_function_eV": {"clean": 5.22, "with_it": 5.18}, "d_band_centre_of_the_bonded_atoms_when_clean_eV": -1.69, "largest_move_of_a_slab_atom_Å": 0.35, "wavenumbers_cm-1": "131i 152 167 247 265 380 425 608 680", "structure_Å": "O1 0.00 0.00 1.54; Si2 -0.64 1.56 1.80; O3 2.10 1.59 1.00; Al(s) 1.38 0.08 0.30; Ir(s) -1.42 0.31 -0.22; Al(s) -2.31 2.75 -0.07; Ir(s) 0.30 2.74 -0.20; Al(s) 3.06 2.76 0.03"}}, "run_times": ["a search for a fragment's poses with the learned potential PET-MAD (67 atoms): 257 s on 16 vCPUs (Intel Xeon).", "a search for a step's saddles with the learned potential PET-MAD (67 atoms): 159 s on 16 vCPUs (AMD EPYC).", "rev-vdW-DF2 search for a saddle and its ends in our DFT code, with the learned potential PET-MAD choosing the steps, 2 runs (67 atoms): 231 to 779 s each on 16 vCPUs (AMD EPYC, Intel Xeon).", "rev-vdW-DF2 relaxation of a slab in our DFT code (64 atoms): 18 s on 16 vCPUs (AMD EPYC).", "rev-vdW-DF2 single point on a slab in our DFT code, with a search for lower electronic states, 3 runs (64 to 67 atoms): 18 to 173 s each on 16 vCPUs (AMD EPYC).", "r²SCAN+rVV10 single point on a slab in our DFT code, with a search for lower electronic states, 2 runs (64 to 67 atoms): 67 to 80 s each on 16 vCPUs (AMD EPYC).", "optB88-vdW single point on a slab in our DFT code, with a search for lower electronic states, 2 runs (64 to 67 atoms): 24 to 65 s each on 16 vCPUs (AMD EPYC, Intel Xeon).", "RPBE single point on a slab in our DFT code, with a search for lower electronic states, 2 runs (64 to 67 atoms): 18 to 42 s each on 16 vCPUs (AMD EPYC).", "searches for saddles and their ends with a learned potential, and not DFT (67 atoms): 11 s on one shared H100.", "rev-vdW-DF2 force constants of an adsorbate by finite differences in our DFT code (67 atoms): 214 s on 16 vCPUs (Intel Xeon)."]}